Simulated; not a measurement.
{"formula": "CuMgCoF6", "space_group": "C2/c", "property": "lattice thermal conductivity", "of": {"temperature_K": 300}, "method": {"name": "the phonons' Boltzmann equation with three-phonon, four-phonon and isotope scattering but none by spins, and wave-like tunnelling between branches, on forces from r²SCAN+U", "program": "The DFT code, phono3py 4.13 and FourPhonon 1.3, with our own scripts for the force constants", "known_error": "In our test of r²SCAN near 300 K on 44 crystals that are bonded in three dimensions, it lay typically 13% above single crystals' measured values and 50% above polycrystals', and one in ten was off by a factor of 2. None of those was a metal or a magnet, or held hydrogen."}, "notes": ["The crystal is taken as perfectly ordered, and any mixing of its elements on one kind of site, as in a solid solution, would usually lower the conductivity, and greatly if their masses differ widely.", "The conductivity is a mean over directions, for the perfect lattice as it is at 0 K, whether or not that survives to this temperature.", "The force constants were fitted to the forces in 40 randomly displaced supercells, with Born charges found by perturbation theory with PBEsol+U, on the crystal as relaxed in that, with a U of 3.32 eV on Co and 7 eV on Cu.", "The forces are those of the ferrimagnetic state that was calculated, at 0 K. Heat that the spins carry is left out, and so is their scattering of phonons. That scattering would lower the lattice's part, above all where the spins are disordered. In our test at 300 K, MnF₂, MnO and MnTe, and NiO and Fe₂O₃ with a U, came out at 0.7 to 1.4 times their measured conductivities, but Cr₂O₃ at 3.4 times.", "The strongest bonds set the cubic forces' share, which says little of a loosely held atom.", "The carriers' medians are weighted by the heat that each mode carries, and that of the free path needn't be the product of the other two. These medians follow whichever modes still carry the heat, so more scattering can raise them.", "Branches are counted from the lowest at each wavevector.", "The phonons' mesh has 350 wavevectors, and a listed mode's share of the heat is that of all its equivalent wavevectors together. The modes nearest Γ also stand for the longer waves that the mesh misses, so their shares, and those of the lowest frequencies, depend on the mesh.", "Tunnelling between branches is in the conductivity, and is left out of the shares of the heat and of the medians.", "An element's sites are numbered in the order in which the structure lists them.", "The heat capacity and the diffusivity too are the vibrations' alone.", "Wavevectors q are in the reciprocal axes of the conventional cell.", "The remaining notes are on the crystal's structure and ground state.", "r²SCAN+U can choose the wrong magnetic order, or give one to a crystal that really has none."], "caution": "The crystal's structure or ground state is in some doubt; see the notes after the results.", "structure": {"cell": {"a": 5.109, "b": 8.927, "c": 8.786, "beta": 91.08}, "sites": [["Cu", "4a", 0, 0, 0], ["Mg", "4e", 0, 0.3213, 0.25], ["Co", "4e", 0, 0.6545, 0.25], ["F", "8f", 0.1554, 0.1525, 0.375], ["F", "8f", 0.1718, 0.4864, 0.3708], ["F", "8f", 0.1814, 0.1826, 0.8654]], "relaxed_in": "r²SCAN+U (U = 2.3 eV on Co)", "starting_structure": "a calculated one from the Alexandria database"}, "values": {"conductivity_W_per_m_K": 3.3, "conductivity_by_axis_W_per_m_K": {"a": 3.9, "b": 3.3, "c": 2.6}, "isotopically_pure_conductivity_W_per_m_K": 3.3, "conductivity_in_100_nm_grains_W_per_m_K": 2.9, "conductivity_by_axis_within_one_100_nm_grain_W_per_m_K": {"a": 3.5, "b": 2.9, "c": 2.3}, "frequency_below_which_heat_is_carried_in_100_nm_grains_cm-1": {"50%": 83, "90%": 234}, "percent_of_heat_by_the_lowest_three_branches_in_100_nm_grains": 55, "lattice_thermal_diffusivity_mm2_per_s": 1.0, "isochoric_heat_capacity_MJ_per_m3_K": 3.13, "heat_carriers": {"median_free_path_nm": 8.0, "median_speed_km_per_s": 2.6, "median_lifetime_ps": 3.1, "percent_of_heat_capacity_that_carries_half_the_heat": 1.7}, "frequency_below_which_heat_is_carried_cm-1": {"50%": 75, "90%": 218}, "percent_of_heat_by_frequency_cm-1": {"0 to 50": 29, "50 to 100": 37, "100 to 150": 14, "150 to 200": 8, "200 to 250": 4, "250 to 300": 2, "300 to 350": 2, "over 350": 3}, "percent_of_heat_by_branch": {"1": 19, "2": 24, "3": 18, "4": 5, "5": 5, "6": 2, "7 to 54": 27}, "modes_that_carry_the_most_heat": [{"branch": 3, "at": "q = (0, 0, 1/5)", "equivalent_wavevectors": 2, "frequency_cm-1": 38, "speed_km_per_s": 4.9, "lifetime_ps": 15, "percent_of_heat": 2.7}, {"branch": 3, "at": "q = (0, 1/5, 0)", "equivalent_wavevectors": 2, "frequency_cm-1": 43, "speed_km_per_s": 5.6, "lifetime_ps": 11, "percent_of_heat": 2.6}, {"branch": 3, "at": "q = (1/7, 0, 0)", "equivalent_wavevectors": 2, "frequency_cm-1": 56, "speed_km_per_s": 5.9, "lifetime_ps": 6.8, "percent_of_heat": 2.3}, {"branch": 2, "at": "q = (1/7, 1/5, 0)", "equivalent_wavevectors": 4, "frequency_cm-1": 38, "speed_km_per_s": 3.2, "lifetime_ps": 12, "percent_of_heat": 1.9}, {"branch": 2, "at": "q = (0, 1/5, 0)", "equivalent_wavevectors": 2, "frequency_cm-1": 25, "speed_km_per_s": 3.3, "lifetime_ps": 24, "percent_of_heat": 1.9}, {"branch": 1, "at": "q = (1/7, 0, 1/5)", "equivalent_wavevectors": 2, "frequency_cm-1": 33, "speed_km_per_s": 3.2, "lifetime_ps": 21, "percent_of_heat": 1.6}, {"branch": 3, "at": "q = (0, 1/5, 1/5)", "equivalent_wavevectors": 4, "frequency_cm-1": 60, "speed_km_per_s": 5.0, "lifetime_ps": 4.5, "percent_of_heat": 1.6}, {"branch": 1, "at": "q = (0, 1/5, 1/5)", "equivalent_wavevectors": 4, "frequency_cm-1": 26, "speed_km_per_s": 2.5, "lifetime_ps": 16, "percent_of_heat": 1.4}], "heat_capacity_weighted_anharmonic_linewidth_percent_of_frequency": 3.2, "cubic_forces_at_classical_thermal_displacements_percent_of_harmonic": 20, "four_phonon_percent_of_heat_carrying_phonons_scattering": 8, "tunnelling_percent_of_conductivity": 20}, "ground_state": {"method": "r²SCAN+U", "program": "dft", "energy_above_hull_meV_per_atom": 59, "magnetic_order": "ferrimagnetic", "kind_of_order_is_decided_in_this_method": false}, "notes_on_the_results": {"notes": ["The conductivity would be 7% higher without four-phonon scattering, and 1% lower in the relaxation-time approximation.", "Our own correction for the longest sound waves, which phono3py's mesh samples poorly, gives 9% of the conductivity.", "The grains' walls are taken to scatter every phonon. The conductivity in grains includes 0.65 W/(m K) of tunnelling, which was calculated again with the walls' scattering added to the modes' widths. The values by axis within one grain include tunnelling.", "Tunnelling isn't calculated again for the mean values without four-phonon scattering and with one isotope of each element, but is held at 0.64 W/(m K).", "By the fitted force constants, the lowest optical mode at Γ is 66 cm⁻¹, moving the atoms mostly along a, with 65% of its kinetic energy on F (30% on F2 and 21% on F3), 24% on Co and 12% on Mg; and the lowest mode of the waves that double the cell, at q = (0, 0, 1/2), is 42 cm⁻¹, moving the atoms mostly along a, with 50% of its kinetic energy on F (19% on F2 and 16% on F3), 23% on Co, 17% on Cu and 10% on Mg. A mode can be low because its atoms are heavy, so these shares needn't show which atom is held most loosely. But a separate calculation by frozen waves gave 42 cm⁻¹ for the lowest optical mode at Γ. So at least one of the two calculations is off there, and the conductivity may be too.", "A separate calculation of its harmonic spectrum, by frozen waves, found no imaginary mode at its own wavevectors.", "The remaining notes are on the crystal's structure and ground state.", "The crystal's relaxation began in space group P-31c with 18 atoms in the primitive cell, and didn't keep that symmetry.", "The magnetic order is undecided, since the lowest states are too close to rank with confidence.", "The crystal has moments on Cu, which has no U, and in our tests on such compounds the gap in r²SCAN+U was typically a third of HSE06's."]}, "run_times": {"this_property": ["Drawing of randomly displaced supercells: 3 s on 4 vCPUs (AMD EPYC).", "r²SCAN+U single point, 44 runs (spin-polarised): from 69 s (108 atoms, 8 k-points) to 7.9 min (180 atoms, 2×2×2 k-mesh) on 16 vCPUs, summing to 1.7 h.", "PBEsol+U single point, 2 runs (36 atoms, 24 k-points, spin-polarised): 27 to 39 s each on 4 vCPUs (Intel Xeon).", "PBEsol+U single point, 2 runs (spin-polarised): 16 s (18 atoms, 180 k-points) and 31 s (36 atoms, 90 k-points) on 16 vCPUs (AMD EPYC).", "PBEsol+U search for the lowest filling of the orbitals (36 atoms, 12 k-points, spin-polarised, light settings): 90 s on 16 vCPUs (AMD EPYC).", "PBEsol+U relaxation (36 atoms, 24 k-points, spin-polarised, 8 steps): 20 s on 16 vCPUs (AMD EPYC).", "PBEsol+U single point with band energies, 3 runs (18 atoms, 180 k-points, spin-polarised): from 14 s (bands at 61 k-points) to 21 s (bands at 80 k-points) on 16 vCPUs (AMD EPYC), summing to 52 s.", "PBEsol+U DFPT permittivity and Born charges with their ground state (18 atoms, 75 k-points, spin-polarised): 4.8 min on 16 vCPUs (AMD EPYC).", "phono3py and FourPhonon, phonon Boltzmann transport with three-phonon scattering and randomly sampled four-phonon processes, after a fit of force constants to given forces (18 atoms, 350 three-phonon q-points): 4.2 min on 16 vCPUs (Intel Xeon).", "Together these used 30 vCPU-hours."]}}